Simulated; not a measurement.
{"formula": "CuCrW2O8", "space_group": "C2/c", "property": "band gap and magnetic moments under pressure", "method": {"name": "r²SCAN+U (U = 1 eV on Cr and 3 eV on W), from cells of slightly less and more volume with the shape and atoms relaxed, at 0 K", "program": "dft", "known_error": "In our tests of r²SCAN on nine mostly stiff crystals without moments, the gap's dE/d ln V was on average 1.0 eV from the measured one and its dE/dP 7 meV per GPa, though a soft crystal's error per GPa can be many times that, and those tests say nothing of a magnet's slopes."}, "notes": ["The slopes leave out spin–orbit coupling, which can change them.", "The remaining notes are on the crystal's structure and ground state.", "r²SCAN binds monovalent Cu in oxides too weakly against divalent Cu and the metal, by about 0.1 eV for each Cu atom in our test against measurement. So it makes Cu₂O unstable against CuO and Cu, though the real one is stable.", "In our tests on oxides, the gap in r²SCAN with a U missed measured ones by 0.5 eV on average, and was about as often too wide as too narrow.", "r²SCAN+U can choose the wrong magnetic order, or give one to a crystal that really has none."], "caution": "Some of these results are doubtful; see the notes after them.", "values": {"gap_slope_with_pressure_meV_per_GPa": 1.9, "gap_slope_with_log_volume_eV": -0.32, "least_direct_gap_slope_with_log_volume_eV": -0.29, "log_moment_slope_with_log_volume": 0.18, "hydrostatic_bulk_modulus_GPa": 168}, "structure": {"cell": {"a": 9.244, "b": 11.368, "c": 4.923, "beta": 90.31}, "sites": [["Cu", "4e", 0, 0.1596, 0.25], ["Cr", "4e", 0, 0.6747, 0.25], ["W", "8f", 0.2489, 0.4106, 0.2572], ["O", "8f", 0.1178, 0.3189, 0.0846], ["O", "8f", 0.1228, 0.1947, 0.6076], ["O", "8f", 0.1354, 0.44, 0.5807], ["O", "8f", 0.145, 0.0486, 0.0563]], "relaxed_in": "r²SCAN+U (U = 1 eV on Cr and 3 eV on W)", "starting_structure": "a calculated one from the Alexandria database"}, "ground_state": {"method": "r²SCAN+U", "program": "dft", "energy_above_hull_meV_per_atom": 28, "band_gap_eV": 0.76, "band_gap_with_spin_orbit_eV": 0.74, "magnetic_order": "antiferromagnetic"}, "notes_on_the_results": {"notes": ["With 2% less and more volume (steps of 0.02 in ln V), and the shape and atoms relaxed, in the same magnetic order, the pressure changes by +3.57 and −3.17 GPa, which is a bulk modulus of 168 GPa. Each 1% of volume changes a by 0.39%, b by 0.38% and c by 0.23%, and the angles too.", "The r²SCAN+U gap changes by +7 meV when squeezed and by −6 meV when stretched, so dE/d ln V is −0.32 eV and dE/dP is 1.9 meV per GPa.", "The least direct gap changes by +5 meV when squeezed and by −7 meV when stretched, so its dE/d ln V is −0.29 eV and its dE/dP is 1.7 meV per GPa.", "The integral of the spin density's size, which is 0.26 μB per atom, changes by −0.36% when squeezed and by +0.36% when stretched, so d ln m/d ln V is 0.18.", "A slope of under 1 eV in the volume is within the method's error, so even its sign is unsure."]}, "run_times": {"this_property": ["r²SCAN+U relaxation in a fixed cell, 7 runs (24 atoms, 168 k-points, spin-polarised): from 94 s (3 steps) to 5.7 min (6 steps) on 16 vCPUs (Intel Xeon), summing to 22 min.", "r²SCAN+U single point with band energies, 3 runs (24 atoms, 168 k-points, bands at 44 k-points, spin-polarised): 67 s to 2.2 min each on 16 vCPUs (Intel Xeon), summing to 4.5 min.", "Together these used 7.0 vCPU-hours."]}}